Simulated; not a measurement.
{"material": "amorphous Zn₆₀In₄₀ oxide", "family": "amorphous oxide semiconductors", "design": {"base": "In", "second": "Zn", "second_percent": 60, "third": null, "third_percent": 0, "fourth": null, "fourth_percent": 0}, "nominal_atomic_percent": {"In": 18.18, "O": 54.55, "Zn": 27.27}, "method": "One cell of this glass, which learned potentials quenched from the melt and DFT then relaxed. One cell's values scatter about the glass's. Springs kept the hot anions from pairing. So fast a quench leaves more disorder than a real glass has, and the composition may really crystallise or unmix. VASP then calculated the cells in r²SCAN+rVV10 at one k-point, without spin. A cell counts as relaxed if no force is over 0.15 eV/Å. A learned potential proposes how the ions follow a strain or a field, and directions in which it slides are pinned. That can leave one cell's modulus a fifth too high. The moduli are Voigt's averages, an upper bound. Neighbours are counted within 1.32 times the cation's usual distance to its three nearest anions, and their means are over the cations. The mean bond length averages each kind of bond's median. The formation energy is from the elements' crystals and molecules, whose runs had their own cutoff and k-meshes, with no correction. The electrons' responses are plain r²SCAN's. ε∞ is from our DFT code, by perturbation theory on a 3×3×3 mesh, with the cells as VASP had relaxed them. The ions' part of κ is VASP's, with Born charges from a finite field at one k-point. The spectrum is VASP's, of independent electrons on a 3×3×3 mesh, with the empty bands raised by HSE06's shift. Tauc's line is fitted where α is 30,000 to 200,000 per cm, and no gap is given where it ends well below the cells' lowest transitions. The index is at 633 nm, from our DFT code's ε∞, with that spectrum's dispersion.", "check_against_measurements": {"summary": "Against measurements on dense films and bulk glasses of oxides and oxynitrides, this method's mean error, and its root-mean-square error in a change, were: density 1% low and 5% (45 cases); Young's modulus 18% low and 21% (29 cases); index 1% high and 3% (34 cases); dielectric constant κ 3% low and 37% (76 cases); Tauc gap 13% low and 23% (31 cases, and 1 with no value). Over amorphous materials of all sorts, they were 1% high and 2% for 50 bond lengths, and 1% high and 13% for 53 coordination numbers. No formation energy or thermal conductivity was compared. Those cases had ε∞ from VASP's finite field at one k-point, so the index and κ with our DFT code's ε∞ haven't been compared with measurements.", "properties": {"density": {"bar": "met", "least_change_taken_as_resolved": "12%"}, "Young's modulus": {"bar": "missed, with an error in a change of 21% (23% among films), against a bar of 11% and 64% for predicting no change", "least_change_taken_as_resolved": "26%"}, "refractive index": {"bar": "missed, with an error in a change of 4.1% among films, against a bar of 3.5% and 19% for predicting no change", "least_change_taken_as_resolved": "7%"}, "dielectric constant κ": {"bar": "missed, with an error in a change of 37% (45% among films), against a bar of 15% and 90% for predicting no change", "least_change_taken_as_resolved": "57%"}, "mean bond length": {"bar": "missed, with an error in a change of 2.7% among films, against a bar of 2% and 22% for predicting no change", "least_change_taken_as_resolved": "4%"}, "mean coordination number": {"bar": "missed, with an error in a change of 13% (15% among films), against a bar of 10% and 69% for predicting no change", "least_change_taken_as_resolved": "17%"}}}, "atoms_in_the_cell": {"In": 18, "O": 54, "Zn": 27}, "density_g_per_cm3": 6.061, "youngs_modulus_gpa": 99.808, "mean_coordination": 4.644, "mean_bond_length_angstrom": 2.064, "formation_energy_ev_per_atom": -1.647, "static_dielectric_constant": 12.484, "refractive_index": 2.191, "bulk_modulus_gpa": 105.81, "shear_modulus_gpa": 37.165, "electronic_dielectric_constant": 4.409, "hse06_gap_between_levels_at_gamma_ev": 2.129, "failures": [], "structure_from_the_learned_potential": {"cubic_cell_side_angstrom": 10.89, "positions_angstrom": {"In": [[2.229, 2.637, 2.414], [6.713, 1.158, 7.273], [9.753, 2.118, 8.41], [10.67, 4.12, 0.104], [3.485, 5.405, 3.869], [3.179, 6.506, 7.463], [4.427, 1.251, 10.05], [3.547, 8.608, 4.116], [9.051, 7.532, 6.044], [3.038, 6.124, 1.017], [8.811, 9.849, 2.3], [6.051, 7.267, 9.227], [8.244, 2.913, 2.545], [10.345, 0.963, 0.541], [5.513, 0.328, 2.331], [6.966, 10.151, 10.054], [9.615, 9.824, 8.81], [0.222, 4.994, 3.822]], "O": [[9.855, 9.779, 4.092], [6.152, 2.095, 3.182], [9.824, 4.449, 2.201], [7.514, 0.046, 5.705], [5.267, 2.208, 6.197], [9.127, 6.091, 7.542], [9.94, 6.628, 4.426], [10.108, 6.056, 10.773], [10.051, 9.206, 6.804], [0.766, 10.415, 1.539], [9.164, 2.594, 10.501], [5.51, 5.034, 4.447], [1.788, 5.083, 10.494], [10.681, 8.32, 9.651], [8.208, 0.542, 8.648], [7.473, 5.755, 9.778], [1.149, 6.806, 7.599], [9.189, 1.13, 2.342], [6.775, 9.559, 2.832], [8.025, 3.076, 7.438], [8.888, 10.197, 0.192], [1.497, 1.302, 3.879], [5.414, 10.838, 8.517], [3.636, 6.79, 5.474], [0.12, 3.791, 8.707], [5.681, 2.821, 9.305], [2.051, 3.844, 4.212], [5.835, 5.793, 7.623], [2.861, 1.973, 8.71], [10.224, 1.569, 6.307], [7.776, 8.513, 8.886], [10.772, 4.109, 5.708], [4.264, 7.154, 2.642], [7.942, 3.908, 4.385], [7.18, 7.446, 5.133], [3.621, 4.302, 2.021], [6.866, 3.659, 1.124], [3.335, 4.498, 7.943], [4.832, 5.854, 10.61], [4.208, 8.017, 8.46], [3.838, 1.634, 1.362], [7.318, 6.549, 2.056], [2.196, 7.819, 0.115], [2.334, 9.983, 7.348], [10.055, 8.104, 1.928], [6.232, 0.821, 0.352], [4.873, 9.311, 5.54], [5.633, 8.646, 0.017], [1.627, 6.3, 2.896], [3.869, 10.017, 2.591], [0.049, 0.559, 9.329], [3.043, 10.573, 10.318], [1.532, 8.908, 4.576], [0.915, 2.508, 0.811]], "Zn": [[3.928, 2.747, 7.297], [2.641, 10.71, 1.316], [0.866, 2.392, 5.291], [9.063, 6.965, 9.408], [3.705, 8.768, 10.249], [6.595, 5.474, 0.593], [7.588, 4.87, 7.991], [0.299, 7.844, 3.5], [7.237, 2.483, 10.455], [4.245, 9.744, 7.306], [4.947, 4.583, 9.141], [5.144, 3.183, 1.834], [6.656, 9.446, 4.888], [1.859, 0.218, 8.775], [0.984, 6.75, 9.691], [6.046, 3.204, 4.803], [9.048, 3.204, 5.782], [0.689, 10.537, 3.611], [5.874, 7.99, 1.895], [5.609, 6.508, 5.832], [10.884, 5.2, 7.328], [9.419, 10.82, 5.645], [9.236, 6.39, 1.594], [7.324, 5.8, 3.855], [1.096, 8.808, 6.561], [2.014, 3.647, 9.219], [0.421, 8.711, 0.568]]}}, "structure_relaxed_by_dft": {"cubic_cell_side_angstrom": 10.876, "positions_angstrom": {"In": [[2.231, 2.628, 2.417], [6.698, 1.179, 7.274], [9.735, 2.118, 8.4], [10.655, 4.117, 0.106], [3.485, 5.404, 3.867], [3.185, 6.496, 7.456], [4.415, 1.251, 10.041], [3.539, 8.598, 4.105], [9.04, 7.535, 6.031], [3.036, 6.116, 1.012], [8.798, 9.83, 2.302], [6.044, 7.254, 9.217], [8.234, 2.901, 2.548], [10.329, 0.956, 0.541], [5.501, 0.335, 2.326], [6.951, 10.133, 10.031], [9.594, 9.811, 8.798], [0.221, 4.986, 3.821]], "O": [[9.833, 9.739, 4.101], [6.166, 2.092, 3.175], [9.816, 4.432, 2.199], [7.509, 0.049, 5.725], [5.243, 2.183, 6.173], [9.112, 6.09, 7.524], [9.911, 6.613, 4.412], [10.101, 6.051, 10.755], [10.041, 9.194, 6.804], [0.746, 10.395, 1.541], [9.157, 2.592, 10.494], [5.506, 5.023, 4.432], [1.788, 5.07, 10.482], [10.679, 8.317, 9.622], [8.19, 0.553, 8.645], [7.468, 5.753, 9.769], [1.155, 6.806, 7.572], [9.184, 1.117, 2.344], [6.765, 9.556, 2.831], [8.01, 3.069, 7.422], [8.866, 10.176, 0.191], [1.506, 1.293, 3.875], [5.406, 10.832, 8.506], [3.643, 6.796, 5.468], [0.109, 3.787, 8.705], [5.676, 2.803, 9.277], [2.063, 3.834, 4.22], [5.82, 5.768, 7.623], [2.857, 1.963, 8.7], [10.225, 1.57, 6.309], [7.763, 8.5, 8.843], [10.772, 4.115, 5.711], [4.251, 7.138, 2.634], [7.943, 3.913, 4.378], [7.165, 7.443, 5.134], [3.608, 4.297, 2.018], [6.867, 3.655, 1.12], [3.313, 4.489, 7.921], [4.817, 5.846, 10.594], [4.212, 8.011, 8.441], [3.836, 1.636, 1.354], [7.311, 6.549, 2.053], [2.193, 7.809, 0.112], [2.329, 9.968, 7.339], [10.037, 8.096, 1.922], [6.22, 0.814, 0.346], [4.847, 9.36, 5.505], [5.632, 8.634, 0.01], [1.62, 6.288, 2.889], [3.871, 9.988, 2.576], [0.038, 0.56, 9.32], [3.039, 10.563, 10.309], [1.532, 8.891, 4.572], [0.911, 2.5, 0.816]], "Zn": [[3.912, 2.746, 7.277], [2.625, 10.688, 1.318], [0.871, 2.397, 5.284], [9.062, 6.959, 9.393], [3.694, 8.763, 10.221], [6.58, 5.471, 0.604], [7.585, 4.856, 7.991], [0.288, 7.844, 3.494], [7.231, 2.472, 10.443], [4.243, 9.751, 7.286], [4.929, 4.562, 9.132], [5.141, 3.196, 1.838], [6.648, 9.442, 4.892], [1.845, 0.208, 8.773], [0.987, 6.742, 9.67], [6.045, 3.196, 4.805], [9.05, 3.213, 5.77], [0.689, 10.516, 3.613], [5.863, 7.987, 1.902], [5.613, 6.477, 5.828], [0.001, 5.201, 7.33], [9.418, 10.808, 5.643], [9.228, 6.38, 1.596], [7.337, 5.8, 3.854], [1.094, 8.781, 6.558], [2.011, 3.628, 9.211], [0.423, 8.69, 0.561]]}}, "run_times": ["melt and quench on the learned potential PET-MAD-S 1.6, 6 runs (99 atoms): 2,056 to 3,878 s each on 16 vCPUs (AMD EPYC, Intel Xeon).", "r²SCAN response to a field in our DFT code, 4 runs (99 atoms): 30 to 32 s each on one H100."]}